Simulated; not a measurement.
{"formula": "Li4MoO5", "space_group": "P-1", "property": "Seebeck coefficient against doping and temperature", "of": {"carriers": "electrons"}, "method": {"name": "Boltzmann equation at a constant relaxation time, on HSE06's bands with spin–orbit coupling, as our own script fitted them to its levels and r²SCAN's", "program": "The DFT code and BoltzTraP2 26.3.1", "known_error": "In our only tests with gaps over 1 eV in r²SCAN, on three oxides and TiCoSb, whose gaps reach 2.2 eV, it fell short of all 14 measured coefficients, typically by a third."}, "notes": ["BoltzTraP2 interpolated the bands from 376 k-points that symmetry leaves distinct, and misses further points near the edges by about 1 meV.", "Each mass is that of one parabolic band with as many electrons and the same conductivity or Seebeck coefficient.", "The values without an axis are for grains of all orientations side by side. In so low a symmetry the axes are the conductivity's principal ones, which are found anew at each doping and temperature.", "While one sign of carrier conducts, the coefficient depends on how the relaxation time changes with energy, and not on its length. The second set of values has scattering in proportion to the density of states, which in doped crystals missed measurements by more, nearly always falling short, and sometimes had the wrong sign.", "Doping only moves the Fermi level in the static crystal's bands, which is crude at 10²¹ per cm³. Phonon drag and polarons are left out, and whether the crystal can be so doped or so heated isn't calculated.", "The remaining notes are on the crystal's structure and ground state.", "A real form can lie above another if it is made at high pressure or temperature. DFT can also misrank two forms, as r²SCAN puts rutile above anatase, and hcp Co above bcc.", "In a wide-gap oxide of Ti, V, Nb, Ta, Mo or W, the gap in r²SCAN is typically 0 to 15% below the measured edge of absorption, by our tests."], "caution": "Some of these results are doubtful; see the notes after them.", "structure": {"cell": {"a": 5.045, "b": 5.111, "c": 7.652, "alpha": 107.93, "beta": 102.26, "gamma": 101.52}, "sites": [["Li", "1a", 0, 0, 0], ["Li", "1f", 0.5, 0, 0.5], ["Li", "2i", 0.0784, 0.1872, 0.703], ["Li", "2i", 0.1878, 0.3844, 0.3886], ["Li", "2i", 0.2809, 0.6046, 0.0986], ["Mo", "2i", 0.3979, 0.7678, 0.7824], ["O", "2i", 0.0755, 0.6069, 0.8447], ["O", "2i", 0.1696, 0.8125, 0.5753], ["O", "2i", 0.2759, 0.0129, 0.2479], ["O", "2i", 0.3688, 0.1782, 0.9595], ["O", "2i", 0.4504, 0.4259, 0.6614]], "relaxed_in": "r²SCAN", "starting_structure": "a measured one from the Crystallography Open Database"}, "values": {"net_doping_per_cm3": [1e+18, 1e+19, 1e+20, 1e+21], "seebeck_coefficient_microvolt_per_K": {"300 K": [-722, -524, -327, -140], "600 K": [-784, -585, -387, -189], "900 K": [-817, -618, -420, -221]}, "seebeck_coefficient_with_scattering_by_density_of_states_microvolt_per_K": {"300 K": [-654, -456, -263, -98], "600 K": [-744, -546, -348, -156], "900 K": [-786, -588, -390, -192]}, "seebeck_coefficient_by_axis_microvolt_per_K": {"best conducting": {"300 K": [-720, -522, -325, -138], "600 K": [-784, -585, -387, -190], "900 K": [-816, -618, -420, -221]}, "second": {"300 K": [-714, -516, -320, -134], "600 K": [-779, -581, -383, -186], "900 K": [-816, -618, -419, -221]}, "third": {"300 K": [-741, -543, -346, -153], "600 K": [-790, -592, -393, -193], "900 K": [-818, -620, -421, -221]}}, "conductivity_over_relaxation_time_1e18_per_ohm_m_s": {"300 K": [0.0084, 0.084, 0.83, 7.4], "600 K": [0.0056, 0.056, 0.56, 5.1], "900 K": [0.0038, 0.038, 0.38, 3.5]}, "conductivity_over_relaxation_time_by_axis_1e18_per_ohm_m_s": {"best conducting": {"300 K": [0.012, 0.12, 1.2, 10], "600 K": [0.0078, 0.078, 0.77, 7.0], "900 K": [0.0053, 0.053, 0.53, 4.8]}, "second": {"300 K": [0.0083, 0.083, 0.81, 6.9], "600 K": [0.0053, 0.053, 0.52, 4.7], "900 K": [0.0035, 0.035, 0.35, 3.2]}, "third": {"300 K": [0.0052, 0.052, 0.52, 5.0], "600 K": [0.0039, 0.038, 0.38, 3.5], "900 K": [0.0027, 0.027, 0.26, 2.4]}}, "fermi_level_above_the_conduction_band_bottom_eV": {"300 K": [-0.15, -0.09, -0.03, 0.04], "600 K": [-0.37, -0.25, -0.13, 0.0], "900 K": [-0.61, -0.43, -0.25, -0.06]}, "conductivity_mass_in_electron_masses": {"300 K": [3.3, 3.3, 3.4, 3.8], "600 K": [5.0, 5.0, 5.0, 5.6], "900 K": [7.3, 7.4, 7.4, 8.1]}, "seebeck_mass_in_electron_masses": {"300 K": [5.9, 5.9, 5.9, 5.6], "600 K": [4.7, 4.7, 4.7, 4.4], "900 K": [4.1, 4.1, 4.0, 3.8]}, "highest_power_factor_over_relaxation_time_1e10_W_per_m_K2_s": {"300 K": 15, "600 K": 18, "900 K": 17}, "doping_at_that_power_factor_per_cm3": {"300 K": 7e+20, "600 K": 1e+21, "900 K": 1e+21}, "seebeck_coefficient_at_that_power_factor_microvolt_per_K": {"300 K": -174, "600 K": -192, "900 K": -221}, "gap_of_these_bands_eV": 4.19}, "ground_state": {"method": "r²SCAN", "program": "dft", "energy_above_hull_meV_per_atom": 11, "magnetic_order": "none"}, "notes_on_the_results": {"notes": ["The bands are r²SCAN's, corrected by a fit to HSE06's own levels at 44 k-points. Near the edges the fit misses a point that is left out of it by about 6 meV, on average.", "The bands have a gap of 4.19 eV, against a gap of 3.14 eV in r²SCAN with spin–orbit coupling.", "Within 0.3 eV of their bottom, the conduction bands have minima at a point near k = (0.29, 0.31, −0.35) (2 valleys), at a point near k = (0.43, 0.4, −0.28) (2 valleys, 0.18 eV higher) and at the zone-boundary point k = (0.5, −0.5, 0.5) (one valley, 0.29 eV higher). Here k is in the reciprocal axes of the conventional cell. Valleys with a barrier of under 15 meV between them count as one.", "The highest power factor is sought among the dopings of 10¹⁷ to 10²¹ per cm³ that give the coefficient the carriers' own sign, and leave the Fermi level within 0.5 eV of the gap. At 900 K it is still rising at one of those limits.", "The remaining notes are on the crystal's structure and ground state.", "The crystal lies 11 meV per atom above another structure of this formula, one from OQMD in space group C2/c."]}, "run_times": {"this_property": ["r²SCAN+SOC single point with band energies, 6 runs (20 atoms, 60 k-points): from 9 s (bands at 14 k-points) to 48 s (bands at 109 k-points) on 16 vCPUs, summing to 2.7 min.", "Gaussian-process model of a hybrid's correction to the bands, 3 runs: 3 to 4 s each on 4 vCPUs (AMD EPYC), summing to 11 s.", "HSE06+SOC single point with band energies, 2 runs (20 atoms, 24 k-points, light settings): 1.7 min (bands at 18 k-points) and 2.4 min (bands at 12 k-points) on 16 vCPUs (Intel Xeon).", "BoltzTraP2, band interpolation and Boltzmann transport (20 atoms, 17 bands, 376 irreducible k-points): 7 s on 4 vCPUs (AMD EPYC).", "BoltzTraP2, band interpolation and search for valleys (20 atoms, 17 bands, 376 irreducible k-points): 3 s on 4 vCPUs (AMD EPYC).", "Together these used 1.8 vCPU-hours."]}}